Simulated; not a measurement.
{"formula": "Sc7Ag2Te2", "space_group": "Imm2", "property": "magnetic moments under pressure", "method": {"name": "r²SCAN, from cells of slightly less and more volume with the shape and atoms relaxed, at 0 K", "program": "dft", "known_error": "In our tests of r²SCAN on three strongly magnetic metals, the net moment's fall with pressure was within 12% of the measured one in two of them, but three times too small in YFe₂, and in 29 crystals whose d ln m/d ln V was 1 or more, another meta-GGA found no magnetic order in half, and typically differed by a factor of two in the rest."}, "notes": ["The values leave out spin–orbit coupling."], "caution": "The crystal's structure or ground state is in some doubt; see the notes after the results.", "structure": {"cell": {"a": 3.893, "b": 14.423, "c": 9.145}, "sites": [["Sc", "2a", 0, 0, 0], ["Sc", "4d", 0, 0.1245, 0.4124], ["Sc", "4d", 0, 0.3147, 0.6291], ["Sc", "4d", 0, 0.3581, 0.2586], ["Ag", "4d", 0, 0.2341, 0.9336], ["Te", "2a", 0, 0, 0.6658], ["Te", "2b", 0, 0.5, 0.7596]], "relaxed_in": "r²SCAN", "starting_structure": "a guess, made by putting other elements into a structure that a learned potential had relaxed, and scaling its cell"}, "values": {"log_moment_slope_with_log_volume": 1.79, "hydrostatic_bulk_modulus_GPa": 72.3}, "ground_state": {"method": "r²SCAN", "program": "dft", "energy_above_hull_meV_per_atom": 32, "magnetic_order": "ferromagnetic"}, "notes_on_the_results": {"notes": ["With 2% less and more volume (steps of 0.02 in ln V), and the shape and atoms relaxed, in the same magnetic order, the pressure changes by +1.51 and −1.38 GPa, which is a bulk modulus of 72.3 GPa. Each 1% of volume changes a by 0.37%, b by 0.26% and c by 0.37%.", "The integral of the spin density's size, which is 0.26 μB per atom, changes by −3.34% when squeezed and by +3.81% when stretched, so d ln m/d ln V is 1.79. The net moment changes by −0.079 and +0.093 μB per formula unit.", "The remaining notes are on the crystal's structure and ground state.", "DFT often gives a metal weak moments that the real one lacks, so this one's may not be real."]}, "run_times": {"this_property": ["r²SCAN relaxation in a fixed cell, 8 runs (11 atoms, 400 k-points, spin-polarised): from 90 s (3 steps) to 4.6 min (5 steps) on 16 vCPUs, summing to 23 min."]}}